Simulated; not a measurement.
{"formula": "Sc4FeTe", "space_group": "C2/c", "property": "Bader charges", "method": {"name": "r²SCAN, with Bader's analysis of the density", "program": "our DFT code", "known_error": "In our tests on over 100 crystals, our DFT code's and VASP's mean charges of an element differed by 0.01 e in the median, and by about 0.3 e at most, in perchlorates, where our DFT code's match a calculation with all the electrons."}, "notes": ["Sites are numbered by element in the order of the structure's list, and are given only where an element's atoms differ by 0.05 e or more.", "A Bader charge is not an oxidation state: in a salt it's usually smaller, and in an alloy it also counts how the atoms share the space.", "Our own script averages the atoms' charges, and gives any maximum of the density on a bond between two like atoms of a non-metal or metalloid to those atoms.", "Electrons between the atoms, as in an electride, count as an atom's unless the density has a maximum there.", "The values leave out spin–orbit coupling.", "The remaining notes are on the crystal's structure and ground state.", "r²SCAN can give a metal moments that are too large, or that the real one lacks, and can choose the wrong order."], "values": {"mean_charges_e": {"Sc": 1.1, "Fe": -2.6, "Te": -1.8}, "charges_of_unlike_sites_e": {"Sc1": 1.06, "Sc2": 1.14}, "mean_basin_volumes_Å3": {"Sc": 16.1, "Fe": 28.6, "Te": 39.1}}, "structure": {"cell": {"a": 8.124, "b": 12.135, "c": 5.671, "beta": 109.23}, "sites": [["Sc", "8f", 0.1027, 0.1714, 0.0557], ["Sc", "8f", 0.2261, 0.4215, 0.3844], ["Fe", "4e", 0, -0.0013, 0.25], ["Te", "4e", 0, 0.6212, 0.25]], "relaxed_in": "r²SCAN", "starting_structure": "a calculated one from the Alexandria database"}, "ground_state": {"method": "r²SCAN", "program": "our DFT code", "energy_above_hull_meV_per_atom": 84, "magnetic_order": "antiferromagnetic"}, "run_times": {"this_property": ["Our DFT code, r²SCAN single point with Bader charges (24 atoms, 180 k-points, spin-polarised): 2.3 min on 16 vCPUs (AMD EPYC)."]}}